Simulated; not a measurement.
{"material": "Pbcn W₂C(010) on Pm-3m LaZn(111)", "family": "joints between two conductors", "design": {"substrate": "LaZn", "film": "W2C", "fit": 1}, "method": "One abrupt interface between two stoichiometric slabs in vacuum, at 0 K, with the film strained to the substrate. Indices are on the axes of each space group's standard setting. Each crystal was relaxed beforehand in r²SCAN+rVV10 in VASP. The learned potential PET-MAD ranked its faces and endings, and with D3 chose the arrangement, and but for magnetic metals and some other magnets set the film's thinning and inner displacements and each slab's far face, which DFT holds as they are. r²SCAN+rVV10 in our DFT code (PAW, 480 eV, dipole correction) relaxed up to 6 Å on each side of the interface, and the same atoms of each slab alone, for up to three pairs of endings. The values are those of the pair with the highest work of separation less the cost of its two cuts, which is the potential's less what the bare slabs gain in DFT.", "check_against_measurements": {"summary": "The works were compared with published values for 30 pairs. The 6 pairs of solid elements, whose values rest on estimated surface energies, were 0.27 J/m² off (root mean square), but the 24 of a metal on a carbide, nitride or boride, mostly measured as liquid drops and then raised by 28% (the median by which the solid metals' calculated surface energies exceed their liquids' measured surface tensions), were 1.3 J/m² too high on average, and their differences hardly beat predicting none (1.15 against 1.26 J/m²). The work functions of 41 faces, nearly all of elements, were 0.31 eV off, and 0.11 eV too low on average. Works between other compounds, and the distance, are unchecked. About a fifth of the library was added after this comparison: most of its magnets, ordered alloys and semimetals, every crystal of over 24 atoms, and those with Pr, Nd or a noble gas.", "properties": {"work of separation": {"bar": "missed, with an error in a change of 1.18 J/m², against a bar of 0.45 and 1.44 for predicting no change", "least_change_taken_as_resolved": "1.45 J/m²"}, "contact potential": {"bar": "missed, with an error in a change of 0.41 eV, against a bar of 0.30 and 0.82 for predicting no change", "least_change_taken_as_resolved": "0.45 eV"}}}, "warnings": ["Nothing tests how far the two crystals would react in time, or whether this interface could be grown. Other faces, endings or oxygen contents can give very different values."], "caution": "Some of these results are doubtful; see the notes after them.", "substrate": {"formula": "LaZn", "space_group": "Pm-3m", "lattice_lengths_A": [3.736, 3.736, 3.736], "face": "(111)", "cells_in_the_ending": 1, "outer_planes_before_relaxing": "Zn, La at 1.1 Å, Zn at 2.2 Å", "on_the_relaxed_bare_face": "each element's outermost atom lies at a depth of 0.0 Å for Zn and 0.7 Å for La", "bare_work_function_eV": 3.49}, "film": {"formula": "W2C", "space_group": "Pbcn", "lattice_lengths_A": [4.705, 6.063, 5.194], "face": "(010)", "cells_in_the_ending": 1, "outer_planes_before_relaxing": "W₂C, W₂C at 1.6 Å", "on_the_relaxed_bare_face": "each element's outermost atom lies at a depth of 0.0 Å for C and 0.3 Å for W", "note": "The lattice lengths are the unstrained crystal's, and the bare levels the strained film's.", "bare_work_function_eV": 4.8}, "fit": "2 cells of W₂C(010) on 2 of LaZn(111), with [001] along [10-1], in 48.4 Å² and 72 atoms; the film is strained by +1.7% and −2.7% in the plane and +0.8% along its normal", "values": {"work_of_separation_J_per_m2": 3.81, "shortest_distance_across_A": 2.09, "contact_potential_eV": 1.31}, "standard_errors": {"work_of_separation_J_per_m2": 0.14, "contact_potential_eV": 0.49, "shortest_distance_across_A": 0.13}, "definitions": {"work_of_separation_J_per_m2": "The energy to part the interface into two relaxed slabs, with the film still strained.", "shortest_distance_across_A": "The shortest distance between an atom of the substrate and one of the film.", "contact_potential_eV": "The film's work function less the substrate's, on the bare faces that join.", "standard_errors": "Rough allowances for tied endings, a field in a slab, charge in r²SCAN's bands or a semimetal's gap on the k-mesh. They aren't statistical, and leave out the method's own error."}, "search": ["the learned potential PET-MAD, with D3's dispersion, relaxed 32 placings of 4 pairs of endings, and has a work of separation of 3.77 J/m² for this one", "LaZn ends, before relaxing and in one cell of its face, in Zn, La at 1.1 Å, Zn at 2.2 Å", "W₂C ends, before relaxing and in one cell of its face, in W₂C, W₂C at 1.6 Å"], "other_endings": ["in the same DFT with LaZn ending in La, Zn at 1.1 Å, La at 2.2 Å, which ranks 0.18 J/m² behind: contact potential +2.29 eV and work of separation 3.64 J/m², with a bare work function of 2.51 eV for LaZn and C–Zn nearest across (its joined cell's furthest atom, of La, moved 1.37 Å; less sure, for a rearranged joined cell)", "in the same DFT with LaZn ending in La, Zn at 1.1 Å, La at 2.2 Å and W₂C ending in W₂C, W₂C at 1.5 Å, which ranks 0.30 J/m² behind: contact potential +1.97 eV and work of separation 3.54 J/m², with a bare work function of 2.51 eV for LaZn, a bare work function of 4.48 eV for W₂C and C–Zn nearest across (its joined cell's furthest atom, of La, moved 1.58 Å; less sure, for a rearranged joined cell)", "another pair of endings ties with the first, in this ranking or in the potential's alone, so its values could have come first"], "bonding": "shortest distance across 2.09 Å (C–Zn, the film's atom first); contacts within 1.17 times their covalent radii and 0.7 Å of both atoms' shortest: C–Zn 2.1 per nm² at 2.09 Å, C–La 4.1 per nm² at 2.50–2.62 Å, W–Zn 12.4 per nm² at 2.59–3.14 Å, W–La 4.1 per nm² at 3.14–3.16 Å", "structure": {"cell_A": [[5.284, 0.0, 0.0], [0.0, 9.152, 0.0], [0.0, 0.0, 38.4]], "symbols": "La Zn La Zn La Zn La Zn La Zn La Zn La Zn La Zn La Zn La Zn La Zn La Zn C W W W W C C W W W W C C W W W W C C W W W W C C W W W W C C W W W W C C W W W W C C W W W W C", "substrate_atoms": 24, "positions_from_the_learned_potential_A": [[5.28, 9.14, 7.45], [5.28, 3.04, 8.35], [2.64, 1.52, 9.46], [5.28, 9.15, 10.49], [5.28, 3.05, 11.59], [2.64, 1.53, 12.64], [0.0, 0.0, 13.72], [0.06, 3.01, 14.64], [2.74, 2.03, 15.72], [4.18, 8.7, 16.63], [0.59, 2.78, 18.2], [3.51, 1.01, 18.55], [2.64, 4.56, 7.45], [2.64, 7.62, 8.35], [5.28, 6.1, 9.46], [2.64, 4.58, 10.49], [2.64, 7.62, 11.59], [5.28, 6.1, 12.64], [2.64, 4.58, 13.72], [2.64, 7.68, 14.82], [5.25, 5.8, 15.85], [2.68, 4.76, 17.5], [1.39, 7.86, 18.0], [4.37, 5.85, 18.89], [2.66, 9.0, 30.95], [0.93, 8.04, 30.67], [4.38, 0.82, 30.67], [3.56, 7.87, 29.29], [1.76, 0.98, 29.3], [0.02, 6.71, 29.3], [2.66, 6.71, 27.77], [4.41, 0.97, 27.76], [0.91, 7.88, 27.77], [1.76, 1.03, 26.23], [3.55, 7.83, 26.24], [0.02, 9.0, 26.22], [2.66, 8.98, 24.74], [0.91, 7.83, 24.7], [4.41, 1.02, 24.71], [3.54, 7.87, 23.16], [1.77, 0.97, 23.23], [0.01, 6.71, 23.17], [2.63, 6.68, 21.62], [4.44, 1.01, 21.64], [0.89, 7.84, 21.64], [1.78, 0.86, 20.4], [3.59, 7.99, 20.26], [0.02, 9.08, 19.95], [2.66, 4.42, 30.95], [0.93, 3.46, 30.67], [4.38, 5.39, 30.67], [3.56, 3.3, 29.29], [1.76, 5.55, 29.3], [0.02, 2.14, 29.3], [2.66, 2.14, 27.77], [4.41, 5.54, 27.76], [0.91, 3.31, 27.77], [1.76, 5.61, 26.23], [3.55, 3.25, 26.24], [0.02, 4.43, 26.22], [2.66, 4.43, 24.74], [0.91, 3.25, 24.73], [4.4, 5.61, 24.72], [3.55, 3.32, 23.2], [1.76, 5.54, 23.18], [0.01, 2.14, 23.2], [2.68, 2.18, 21.72], [4.4, 5.53, 21.67], [0.88, 3.3, 21.69], [1.74, 5.43, 20.15], [3.43, 3.38, 20.17], [5.25, 4.36, 20.07]], "relaxed_positions_A": [[5.28, 9.14, 7.45], [5.28, 3.04, 8.35], [2.64, 1.52, 9.46], [5.28, 9.15, 10.49], [5.28, 3.05, 11.59], [2.64, 1.53, 12.64], [0.0, 0.0, 13.72], [0.08, 3.01, 14.63], [2.8, 2.0, 15.78], [4.06, 8.6, 16.71], [0.58, 2.92, 18.12], [3.61, 0.99, 18.64], [2.64, 4.56, 7.45], [2.64, 7.62, 8.35], [5.28, 6.1, 9.46], [2.64, 4.58, 10.49], [2.64, 7.62, 11.59], [5.28, 6.1, 12.64], [2.64, 4.58, 13.72], [2.64, 7.7, 14.83], [5.35, 5.83, 15.8], [2.76, 4.8, 17.47], [1.29, 7.91, 18.07], [4.37, 5.85, 18.93], [2.6, 8.97, 30.99], [0.87, 8.01, 30.71], [4.32, 0.79, 30.71], [3.5, 7.84, 29.34], [1.7, 0.95, 29.34], [-0.04, 6.68, 29.35], [2.6, 6.68, 27.82], [4.35, 0.94, 27.81], [0.85, 7.86, 27.81], [1.7, 1.0, 26.28], [3.49, 7.8, 26.28], [-0.04, 8.97, 26.26], [2.6, 8.96, 24.78], [0.85, 7.81, 24.76], [4.35, 0.98, 24.75], [3.5, 7.86, 23.21], [1.7, 0.94, 23.24], [-0.05, 6.68, 23.21], [2.58, 6.66, 21.66], [4.35, 0.96, 21.7], [0.84, 7.83, 21.69], [1.71, 0.85, 20.4], [3.51, 7.95, 20.29], [-0.04, 9.05, 20.02], [2.6, 4.4, 30.99], [0.87, 3.43, 30.71], [4.32, 5.36, 30.71], [3.5, 3.27, 29.34], [1.7, 5.53, 29.34], [-0.04, 2.11, 29.35], [2.6, 2.11, 27.82], [4.35, 5.51, 27.81], [0.85, 3.28, 27.81], [1.7, 5.58, 26.28], [3.49, 3.22, 26.28], [-0.04, 4.4, 26.26], [2.6, 4.41, 24.78], [0.86, 3.23, 24.78], [4.34, 5.57, 24.77], [3.5, 3.29, 23.23], [1.7, 5.51, 23.2], [-0.04, 2.12, 23.23], [2.62, 2.16, 21.73], [4.34, 5.49, 21.71], [0.84, 3.29, 21.74], [1.71, 5.39, 20.19], [3.4, 3.37, 20.2], [5.23, 4.33, 20.09]], "largest_force_eV_per_A": 0.074}, "notes_on_the_results": {"warnings": ["The joined cell has rearranged, moving an atom of La in LaZn by 1.4 Å, and another search could end elsewhere."]}, "run_times": ["structure search with the learned potential PET-MAD and D3 (72 atoms): 198 s on 16 vCPUs (AMD EPYC).", "r²SCAN+rVV10 relaxation of a slab in our DFT code, 7 runs (24 to 72 atoms): 28 to 257 s each on 16 vCPUs (AMD EPYC).", "r²SCAN+rVV10 single point of a slab in our DFT code, 7 runs (24 to 72 atoms): 27 to 164 s each on 16 vCPUs (AMD EPYC, Intel Xeon)."]}